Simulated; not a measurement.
{"formula": "Hg3CdS4", "space_group": "Pmn2_1", "property": "electric field gradients and quadrupole couplings", "method": {"name": "r²SCAN+rVV10", "program": "dft", "known_error": "These runs use's own PAW data, which differ from the ground state's."}, "notes": ["The gradients are for atoms at rest. Vzz is the tensor's principal value of largest size. A coupling is the size of eQVzz/h, for the isotope's tabulated quadrupole moment Q (Stone, IAEA, INDC(NDS)-0833, 2021). A site's number counts its element's sites in the structure's order.", "Spin–orbit coupling is left out, which can move the gradients at and beside Hg. In our tests it moved some heavy elements' by next to nothing, and Bi's in Bi₂Se₃ by over half.", "The remaining notes are on the crystal's structure and ground state.", "The ground state's two gaps alone don't show whether spin–orbit coupling has inverted the bands."], "caution": "The crystal's structure or ground state is in some doubt; see the notes after the results.", "structure": {"cell": {"a": 8.323, "b": 7.209, "c": 6.791}, "sites": [["Hg", "2a", 0, 0.1672, 0], ["Hg", "4b", 0.2497, 0.3333, 0.4999], ["Cd", "2a", 0, 0.8327, 0.4997], ["S", "2a", 0, 0.1641, 0.6231], ["S", "2a", 0, 0.8332, 0.1262], ["S", "4b", 0.2486, 0.6673, 0.6229]], "relaxed_in": "r²SCAN+rVV10", "starting_structure": "a calculated one from the Alexandria database"}, "values": {"sites": {"Hg1": {"Vzz_1e21_V_per_m2": -1.08, "asymmetry": 0.58, "Vzz_axis": "along a", "isotope": "201Hg", "quadrupole_coupling_size_MHz": 10.1, "highest_NQR_line_MHz": 5.33}, "Hg2": {"Vzz_1e21_V_per_m2": 0.91, "asymmetry": 0.71, "Vzz_axis": "towards a neighbouring S", "isotope": "201Hg", "quadrupole_coupling_size_MHz": 8.5, "highest_NQR_line_MHz": 4.6}, "Cd": {"Vzz_1e21_V_per_m2": 0.27, "asymmetry": 0.36}, "S1": {"Vzz_1e21_V_per_m2": -2.58, "asymmetry": 0.0, "isotope": "33S", "quadrupole_coupling_size_MHz": 4.32, "highest_NQR_line_MHz": 2.16}, "S2": {"Vzz_1e21_V_per_m2": -2.38, "asymmetry": 0.04, "isotope": "33S", "quadrupole_coupling_size_MHz": 4.0, "highest_NQR_line_MHz": 2.0}, "S3": {"Vzz_1e21_V_per_m2": -2.62, "asymmetry": 0.03, "isotope": "33S", "quadrupole_coupling_size_MHz": 4.4, "highest_NQR_line_MHz": 2.2}}}, "ground_state": {"method": "r²SCAN+rVV10", "program": "dft", "energy_above_hull_meV_per_atom": 36, "magnetic_order": "none"}, "notes_on_the_results": {"notes": ["We haven't compared a gradient at Hg1 and Hg2 with measurement, so the known error doesn't cover it.", "The remaining notes are on the crystal's structure and ground state.", "In r²SCAN+rVV10, a gap as narrow as this crystal's is often half the real one, or less."]}, "run_times": {"this_property": ["r²SCAN+rVV10 single point with electric field gradients (16 atoms, 96 k-points): 19 s on 4 vCPUs (AMD EPYC)."]}}